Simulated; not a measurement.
{"formula": "Ba2Zn2P2O", "space_group": "C2/m", "property": "effective masses", "method": {"name": "r²SCAN without spin–orbit coupling or phonons, as the bare bands' conductivity masses, averaged over each edge's carriers at 300 K", "program": "Our DFT code and BoltzTraP2 26.3.1", "known_error": "In our tests against HSE06 with spin–orbit coupling, r²SCAN's mean masses were 8% off for the electrons of 12 semiconductors and 13% off for the holes of nine, which were mostly too light."}, "notes": ["A carrier's mass is the harmonic mean over directions.", "The distance to the next band is the least at one k-point, among the states within 0.1 eV of the edge.", "Coordinates of k are in the reciprocal axes of the conventional cell.", "The remaining notes are on the crystal's structure and ground state.", "The gap of an oxide of Zn, Cd, In or tetravalent Sn in r²SCAN is often half the real one."], "values": {"electron_mass_mₑ": 0.34, "electron_masses_by_direction_mₑ": {"along b": 0.16, "at 12° from c": 0.59, "at 12° from the normal to the bc plane": 0.89}, "electron_density_of_states_mass_mₑ": 0.43, "effective_density_of_conduction_states_at_300_K_per_cm3": 7.1e+18, "conduction_bottom_at": "zone-boundary point k = (1, 0, 0)", "distance_to_the_next_conduction_band_eV": 1.11, "hole_mass_mₑ": 0.82, "hole_masses_by_direction_mₑ": {"at 19° from the normal to the ab plane": 0.62, "along b": 0.75, "at 19° from a": 1.4}, "hole_density_of_states_mass_mₑ": 0.92, "effective_density_of_valence_states_at_300_K_per_cm3": 2.2e+19, "valence_top_at": "Γ", "distance_to_the_next_valence_band_eV": 0.0}, "structure": {"cell": {"a": 12.029, "b": 4.027, "c": 7.359, "beta": 122.38}, "sites": [["Ba", "4i", 0.4535, 0, 0.7087], ["Zn", "4i", 0.1951, 0, 0.0826], ["P", "4i", 0.1927, 0, 0.7348], ["O", "2a", 0, 0, 0]], "relaxed_in": "r²SCAN", "starting_structure": "a calculated one from the Open Quantum Materials Database"}, "ground_state": {"method": "r²SCAN", "program": "our DFT code", "energy_above_hull_meV_per_atom": 15, "magnetic_order": "none"}, "repeats": [{"of": "a calculation of effective masses", "report": ["Carrier masses, on the structure that our DFT code relaxed, by BoltzTraP2 on VASP's bands in r²SCAN without spin–orbit coupling, whose gap is 1.18 eV. They are averaged over the carriers in all of a band edge's valleys at 300 K, with one relaxation time. Below, k is in the reciprocal axes of the conventional cell.", "Electrons, whose edge lies at the zone-boundary point k = (1, 0, 0): 0.16 mₑ along b, 0.59 at 12° from c and 0.90 at 12° from the normal to the bc plane, with a harmonic mean of 0.33. Their density-of-states mass, with all bands and valleys, is 0.43 mₑ. At the edge's own wavevector, the next band lies 1.42 eV higher. Among the states within 0.1 eV of the edge, that vertical distance falls to about 1.11 eV.", "Holes, whose edge lies at Γ: 0.62 mₑ at 19° from the normal to the ab plane, 0.73 along b and 1.42 at 19° from a, with a harmonic mean of 0.82. Their density-of-states mass, with all bands and valleys, is 0.92 mₑ. At the edge's own wavevector, the next band lies 0.10 eV lower. Among the states within 0.1 eV of the edge, that vertical distance falls to zero.", "Each run chooses its own uniform k-mesh, which here has 360 points, so part of any difference from another run may be the mesh's."], "run_times": {"this_calculation": ["BoltzTraP2, band interpolation and Boltzmann transport (7 atoms, 4 bands, 569 irreducible k-points): 8 s on 4 vCPUs (Intel Xeon)."]}}], "run_times": {"this_property": ["Our DFT code, r²SCAN single point with band energies (7 atoms, 60 k-points, bands at 106 k-points): 12 s on 4 vCPUs (AMD EPYC).", "Our DFT code, r²SCAN single point with band energies, 4 runs (7 atoms, 60 k-points): from 6 s (bands at 259 k-points) to 10 s (bands at 320 k-points) on 16 vCPUs (AMD EPYC), summing to 35 s.", "BoltzTraP2, band interpolation and Boltzmann transport (7 atoms, 4 bands, 569 irreducible k-points): 7 s on 4 vCPUs (Intel Xeon).", "Together these used 11 vCPU-minutes."]}}